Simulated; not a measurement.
{"formula": "CdP2", "space_group": "Pna2_1", "property": "point defect", "of": {"defect": "O on P's site", "site": ["P", "4a", 0.0065, 0.726, 0.1489]}, "method": {"name": "r²SCAN supercell at one k-point, searched from several starting structures in PBEsol, corrected for its size, and set against HSE06's band edges", "program": "VASP 6.6.1, with our DFT code for the band edges and the permittivity, and pydefect 0.10.1 for the correction", "known_error": "Twenty donors' levels were 0.15 eV from measured ones on average, but the seven deeper than 0.1 eV were 0.4 off and the worst 1.4; formation energies were 0.5 eV off for Schottky and Frenkel pairs, nearly all in halides, and a like calculation of neutral oxygen vacancies was 0.8 eV off."}, "notes": ["Charges from +1 to −1 were calculated, in a supercell of 48 atoms whose images lie 10.9 Å apart. There, at one mean-value k-point, away from Γ, VASP relaxed eleven defect structures with PBEsol, and then, with r²SCAN, the best at each charge that the defect held. A relaxation stops, often at its first step in the second functional, once it is predicted to gain under 4 meV more in the first or 8 meV in the second, and that gain is counted. One that runs out of steps may have up to 50 meV left. The size correction (after Kumagai and Oba) uses a static permittivity of 10.4 to 11.0 by axis. Of two sites it is on the one that is lowest at a charge of +1, by 0.25 eV in PBEsol. Its other charges were started only there, and on another site its levels may differ.", "O₂ is taken as no richer than at 1000 K and 1 bar, and all else is at 0 K.", "The remaining notes are on the crystal's structure and ground state.", "The gap in r²SCAN is typically 20 to 30% too narrow, by our tests."], "caution": "Some of these results are doubtful; see the notes after them.", "structure": {"cell": {"a": 9.931, "b": 5.434, "c": 5.202}, "sites": [["Cd", "4a", 0.1522, 0.1009, 0], ["P", "4a", 0.0065, 0.726, 0.1489], ["P", "4a", 0.12, 0.4409, 0.3456]], "relaxed_in": "r²SCAN", "starting_structure": "a measured one from the Crystallography Open Database"}, "values": {"host_band_gap_eV": 2.11, "stable_charges": [1, 0, -1], "transition_levels": [{"charges": "+1/0", "above_valence_band_eV": 1.01, "below_conduction_band_eV": 1.1}, {"charges": "0/-1", "above_valence_band_eV": 1.02, "below_conduction_band_eV": 1.09}], "formation_energy_with_fermi_level_at_valence_band_top_eV": {"+1": 1.37, "0": 2.38, "-1": 3.4}, "formation_energy_with_fermi_level_in_mid_gap_eV": 2.35, "growth_for_these_energies": {"favours_the_defect": "most", "chemical_potentials_from_elements_at_0_K_eV": {"O": -3.25, "P": -0.27}, "in_equilibrium_with": ["solid Cd₃P₂ from the Materials Project", "solid Cd₂P₂O₇ from the Materials Project"]}, "unpaired_electrons": {"+1": 0, "0": 1, "-1": 0}, "capture_of_a_carrier": {"charge_before": 0, "captures": "electron", "zero_phonon_line_eV": 1.09, "relaxation_energy_eV": 0.38, "mean_phonon_energy_meV": 24, "huang_rhys_factor": 15.6, "classical_barrier_to_nonradiative_capture_eV": 0.34, "emission_peak_if_radiative_eV": 0.71, "emission_width_at_300_K_eV": 0.34}}, "ground_state": {"method": "r²SCAN", "program": "our DFT code", "energy_above_hull_meV_per_atom": 0, "magnetic_order": "none"}, "notes_on_the_results": {"notes": ["Aligned by the mean electrostatic potential, HSE06's valence-band top lies 0.28 eV below r²SCAN's, and its conduction-band bottom 0.20 eV above r²SCAN's, whose gap is 1.64 eV with the supercell's settings. Unless it is said below, a deep level stays put while those edges move, so its depth changes by that edge's shift.", "At a charge of +1, it has 2 P at 1.71 Å, where P had 2 P at 2.17 to 2.21 Å and 2 Cd at 2.59 to 2.62 Å, and lies 0.4 Å off the site. At a charge of 0, with one unpaired electron and 52% of the atoms' spin on one P, it has 1 P at 1.62 Å and 2 Cd at 2.39 to 2.49 Å, where P had 2 P at 2.17 to 2.21 Å and 2 Cd at 2.59 to 2.62 Å, and lies 0.6 Å off the site. At a charge of −1, it has 1 P at 1.61 Å and 2 Cd at 2.35 to 2.42 Å, where P had 2 P at 2.17 to 2.21 Å and 2 Cd at 2.59 to 2.62 Å, and lies 0.9 Å off the site.", "At a charge of 0 the defect can capture an electron from the conduction-band bottom, which frees 1.09 eV. The atoms then move, by 5.5 amu^½ Å in mass-weighted distance, and give 0.38 eV to phonons, so the emission peaks at 0.71 eV. Of that relaxation, 0.04 eV is the correction for the cell's size, mostly for the ions' polarisation beyond it. The motion and its forces are only those within the cell. By the forces that set off that motion, the phonons' mean energy is 24 meV, and so the Huang–Rhys factor is 16. That makes the band 0.23 eV wide at half its height in the cold, and 0.34 eV at 300 K. The two states' parabolas cross 0.34 eV up, which is the classical barrier to capture without light. Any error in HSE06's gap passes into these energies. Stiff modes rule the phonons' mean energy, so the Huang–Rhys factor is a lower bound. In our tests in GaN, this method's emission peaks were 0.15 to 0.9 eV too low.", "The charge 0 is stable by only 0.01 eV, which is within this method's error, so it may not be stable at all. Only the nearest neighbours are listed, so longer bonds may be left out.", "Another form of this crystal is 1 meV per atom lower, so this one may be unstable to a distortion that this supercell can't hold."]}, "run_times": {"this_property": ["Our DFT code, r²SCAN single point (12 atoms, 36 k-points): 11 s on 4 vCPUs (AMD EPYC).", "Our DFT code, HSE06 single point with band energies (12 atoms, 54 k-points, bands at 8 k-points): 2.1 min on 16 vCPUs (AMD EPYC).", "Our DFT code, r²SCAN single point with band energies (12 atoms, 64 k-points, bands at 4 k-points): 14 s on 4 vCPUs (AMD EPYC).", "Our DFT code, r²SCAN DFPT Γ-point phonons, permittivity and Born charges with their ground state (12 atoms, 75 k-points, 75-point k-mesh for the density and further k-points of its own for the field's response): 48 s on 16 vCPUs (AMD EPYC).", "pydefect, finite-size charge corrections, 12 runs: 2 s each on 4 vCPUs (AMD EPYC), summing to 24 s.", "Its runs, timed or not, include those on the perfect crystal, and any on an element, but not those behind its hull of competing phases."]}}